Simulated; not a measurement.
{"formula": "K2AgAcF8", "space_group": "P-1", "property": "effective masses", "method": {"name": "r²SCAN without spin–orbit coupling or phonons, as the bare bands' conductivity masses, averaged over each edge's carriers at 300 K", "program": "The DFT code and BoltzTraP2 26.3.1"}, "notes": ["A carrier's mass is the harmonic mean over directions.", "The distance to the next band is the least at one k-point, among the states within 0.1 eV of the edge.", "A density-of-states mass gives the effective density of states at 300 K, and can lie under the conductivity mass where a band isn't parabolic.", "Spin–orbit coupling on its heavy atoms can change the masses markedly.", "Values are capped at 50 mₑ. A heavier mass is only rough, and the interpolation's noise can make it far too light.", "Coordinates of k are in the reciprocal axes of the conventional cell.", "The remaining notes are on the crystal's structure and ground state.", "In our tests on oxides and fluorides of Cu or Ag that is beyond divalent, the gap in r²SCAN was typically 45 to 65% narrower than HSE06's, which may itself be too wide."], "caution": "Some of these results are doubtful; see the notes after them.", "values": {"electron_mass_mₑ": 35, "electron_masses_by_direction_mₑ": {"at 2° from c": 16, "at 7° from the normal to the bc plane": "over 50", "at 10° from b": "over 50"}, "electron_density_of_states_mass_mₑ": 21, "effective_density_of_conduction_states_at_300_K_per_cm3": 2.3e+21, "conduction_bottom_at": "zone-boundary point k = (0.5, 0.5, 0)", "distance_to_the_next_conduction_band_eV": 4.86, "hole_mass_mₑ": 35, "hole_masses_by_direction_mₑ": {"at 9° from a": 24, "at 11° from the normal to the ab plane": 26, "at 8° from b": "over 50"}, "hole_density_of_states_mass_mₑ": 22, "effective_density_of_valence_states_at_300_K_per_cm3": 2.7e+21, "valence_top_at": "zone-boundary point k = (0.5, 0.5, 0.5)", "distance_to_the_next_valence_band_eV": 0.1}, "structure": {"cell": {"a": 4.214, "b": 6.09, "c": 8.225, "alpha": 83.73, "beta": 88.45, "gamma": 85.52}, "sites": [["K", "2i", 0.4931, 0.4901, 0.7617], ["Ag", "1a", 0, 0, 0], ["Ac", "1b", 0, 0, 0.5], ["F", "2i", 0.0353, 0.2703, 0.2676], ["F", "2i", 0.0487, 0.1713, 0.7877], ["F", "2i", 0.3799, 0.8094, 0.9729], ["F", "2i", 0.4886, 0.2216, 0.5294]], "relaxed_in": "r²SCAN", "starting_structure": "a calculated one from the Alexandria database"}, "ground_state": {"method": "r²SCAN", "program": "dft", "energy_above_hull_meV_per_atom": 73, "magnetic_order": "none"}, "notes_on_the_results": {"notes": ["Electrons, whose edge lies at the zone-boundary point k = (0.5, 0.5, 0): 15.7 mₑ at 2° from c, 55 at 7° from the normal to the bc plane and 200 at 10° from b, with a harmonic mean of 34.5. Their density-of-states mass, with all bands and valleys, is 20.6 mₑ. At the edge's own wavevector, the next band lies 6.96 eV higher. Among the states within 0.1 eV of the edge, that vertical distance falls to about 4.86 eV.", "Holes, whose edge lies at the zone-boundary point k = (0.5, 0.5, 0.5): 23.5 mₑ at 9° from a, 26.3 at 11° from the normal to the ab plane and 200 at 8° from b, with a harmonic mean of 35.0. Their density-of-states mass, with all bands and valleys, is 22.4 mₑ. At the edge's own wavevector, the next band lies 0.27 eV lower. Among the states within 0.1 eV of the edge, that vertical distance falls to about 0.10 eV.", "HSE06 puts the valence top at zone-boundary point k = (0.5, 0, 0), so the holes' masses may differ from these.", "The gap of these bands, 1.55 eV, is well under HSE06's with spin–orbit coupling, 2.85, so their edges may be other states than the real ones, or have other shapes."], "on_the_method": {"known_error": "We have no test on bands as narrow as its electrons' and holes', whose masses depend strongly on the functional, and whose real carriers often hop as small polarons."}}, "run_times": {"this_property": ["r²SCAN single point with band energies, 4 runs (12 atoms, 48 k-points): from 7 s (bands at 141 k-points) to 12 s (bands at 320 k-points) on 16 vCPUs (AMD EPYC), summing to 38 s.", "r²SCAN single point with band energies (12 atoms, 48 k-points, bands at 1 k-point): 10 s on 4 vCPUs (AMD EPYC).", "BoltzTraP2, band interpolation and Boltzmann transport (12 atoms, 6 bands, 231 irreducible k-points): 4 s on 4 vCPUs (AMD EPYC).", "Together these used 11 vCPU-minutes."]}}